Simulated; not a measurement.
{"material": "amorphous SiO₂/largely crystalline HfO₂ with an oxide layer of 75% Sc and 25% Y", "family": "dipole layers between amorphous silica and largely crystalline hafnia", "design": {"dopant": "Y", "codopant": "Sc", "share": 75}, "added_cations_1e14_per_cm2": {"Sc": 5.44, "Y": 1.81}, "method": "Learned potentials made this structure. NEP89 quenched the two films, and PET-MAD relaxed them, and then, with every mass set to 25 u, melted the middle of the stack at 5000 K, held it at 3200 K for 4.5 ps, cooled it to 1400 K in 9 ps and then to 100 K, and relaxed it. r²SCAN at 500 eV (PAW, Γ point, dipole correction) then relaxed it for up to 12 steps, towards 0.12 eV/Å. Atoms tagged 0 stayed where the potentials put them, and those tagged 2 moved as one body. The undoped stacks' and crystalline oxides' values were calculated beforehand in the DFT code, with the same PAW files. A threshold shift is the vacuum step of a blank, which is the same stack with a layer of HfO₂, less this stack's.", "check_against_measurements": "This method missed its check: for six elements, differences between mean shifts were 0.32 V off, where 0.25 was allowed and predicting no change gives 0.44. That supports a large change's direction, and not its size. The other quantities are unchecked. Measured with Sc alone, in other stacks: −0.05 V for a whole film of its oxide, with fixed charge taken out (Adachi et al., ECS Transactions 11(4), 157, 2007). Measured with Y alone, in other stacks: −0.14 V for 0.1 nm of its oxide, and −0.22 V for 0.7 nm (Zheng et al., IEEE Transactions on Electron Devices, 2022).", "limits": "There is no silicon channel, gate metal or fixed charge, and the layer was put at the interface by hand. The potentials have no explicit long-range electrostatics. PET-MAD's energies favour large dipoles more than r²SCAN's do, so it probably exaggerates differences between layers. The slab's free faces can set its gap. The melt's height is fixed by an assumed volume for each oxide, which the added thickness mostly repeats.", "note": "This is one small glass. Its step scatters from glass to glass by 0.6 to 1.2 V, depending on the layer, so only the mean of many is a prediction. A state's shares are as the DFT code divides it among the atoms, and another division would give other shares.", "zero_of_the_shifts": "The blank only adds HfO₂ to HfO₂, which should shift nothing, yet its vacuum step lies 0.26 ± 0.05 V from that of the stack with no layer, for an unknown cause. So the zero of these shifts is unsure by about that much, and those from the blank were mostly more negative than the measured ones. This layer's mean shift is negative from the blank and positive from the stack with no layer, so the calculation doesn't show which way it moves a threshold.", "threshold_shift_of_all_cells_V": {"mean": -0.136, "standard_error": 0.066, "cells": 128, "mean_from_the_stack_with_no_layer": 0.129}, "r2SCAN": {"vacuum_step_hafnia_less_silica_eV": -1.052, "slab_gap_eV": 4.253, "highest_filled_state_shares": {"O": 0.95, "Si": 0.01, "Hf": 0.02, "Sc": 0.03, "Y": 0.0}, "lowest_empty_state_shares": {"O": 0.41, "Si": 0.0, "Hf": 0.54, "Sc": 0.05, "Y": 0.0}, "threshold_shift_V": -0.507, "largest_force_left_eV_per_angstrom": 0.114, "dopants": {"Sc": {"effective_coordination_number": 4.49, "oxygen_bond_angstrom": 2.029, "share_of_its_oxygens_on_Si": 0.41, "share_of_its_oxygens_on_Hf": 0.59}, "Y": {"effective_coordination_number": 4.65, "oxygen_bond_angstrom": 2.227, "share_of_its_oxygens_on_Si": 0.64, "share_of_its_oxygens_on_Hf": 0.36}}, "Si_O_Si_bridges": 42, "oxygens_on_one_Si": 12, "O_O_bonds": 0}, "structure_from_the_learned_potentials": {"cell_angstrom": [10.5, 10.5, 29.0], "elements": "O O Si O O O O Si Si O O Si O O O Si O O Si Si Si O O Si O O O Si O O Si Si O O O O O Si Si O O O Si Si O O Si O O Si O O O O O O O O O Si O Si Si O O O O Si Si O O Si O Hf O Hf O Hf Hf O O Hf Hf O O O O Hf O O O O O O O Hf O Hf O Hf O Hf O O Hf O O Hf O O O Hf O Hf O O O O O Hf O O O Hf O O O O Hf Hf O Hf Hf Hf O O O Hf O O O O O Hf O Sc O Sc O O O O Sc Y O O O Sc Sc Y O O O Sc", "tags": "01110100010100111001001000001100110001001010111011101010000110101111011111221112112122221122211211111212211122222222111112111212122112122221122211111111111111111111", "positions_angstrom": [[2.293, 9.936, 7.276], [7.794, 0.563, 10.13], [3.17, 4.864, 12.796], [8.958, 5.207, 11.569], [10.026, 10.475, 7.481], [7.114, 9.338, 16.017], [7.614, 9.796, 6.172], [3.198, 8.731, 6.681], [0.568, 2.601, 8.749], [0.457, 1.139, 14.371], [9.346, 1.275, 5.384], [10.101, 0.396, 13.252], [1.461, 1.271, 8.756], [9.196, 4.045, 5.515], [4.221, 1.806, 12.706], [6.583, 6.572, 9.788], [0.26, 6.038, 14.174], [6.15, 9.936, 8.328], [1.002, 10.329, 8.175], [7.505, 4.412, 11.671], [3.392, 6.002, 7.557], [3.493, 7.612, 7.834], [8.152, 7.088, 9.931], [0.441, 7.893, 5.881], [5.853, 1.203, 6.366], [0.282, 7.858, 7.522], [1.754, 5.787, 7.624], [6.083, 5.442, 6.823], [6.469, 5.2, 10.728], [5.148, 0.376, 10.646], [0.398, 6.431, 8.333], [9.341, 2.633, 6.304], [3.138, 4.882, 11.156], [3.776, 2.584, 10.156], [2.081, 8.043, 5.609], [0.166, 2.857, 7.207], [4.703, 9.292, 6.199], [3.089, 3.982, 9.787], [6.062, 10.117, 6.711], [10.09, 9.16, 5.3], [9.831, 7.453, 12.15], [6.029, 2.026, 8.827], [5.989, 4.576, 14.389], [9.2, 10.286, 6.076], [0.934, 9.514, 9.643], [1.517, 3.754, 9.384], [1.626, 9.703, 11.117], [9.614, 5.577, 7.737], [9.516, 1.309, 12.056], [3.946, 1.354, 11.221], [9.748, 2.401, 9.679], [6.267, 6.156, 8.266], [2.87, 6.424, 13.166], [4.55, 5.86, 6.356], [0.554, 9.783, 12.419], [10.116, 6.56, 5.369], [7.469, 5.895, 6.05], [5.995, 3.833, 6.827], [8.076, 2.392, 7.284], [6.28, 0.562, 9.509], [2.232, 3.848, 13.596], [9.087, 5.544, 6.16], [8.708, 1.763, 10.744], [3.85, 4.76, 8.527], [4.674, 2.13, 17.963], [2.414, 8.377, 11.639], [5.527, 7.634, 10.28], [9.407, 6.63, 10.827], [6.465, 2.39, 7.309], [7.651, 2.904, 11.203], [0.255, 6.496, 9.921], [8.656, 9.294, 15.388], [8.632, 7.723, 14.935], [8.165, 1.022, 19.591], [4.626, 0.582, 21.691], [8.118, 1.844, 23.27], [9.995, 9.98, 20.05], [1.081, 6.083, 19.531], [2.848, 3.465, 18.173], [6.364, 2.995, 23.699], [10.029, 3.641, 16.103], [1.218, 7.623, 13.302], [9.864, 4.429, 22.167], [1.078, 2.096, 17.79], [4.626, 5.831, 21.685], [9.871, 0.553, 23.644], [1.115, 0.587, 21.686], [4.62, 7.091, 23.267], [7.311, 4.501, 13.312], [6.363, 2.06, 19.89], [9.874, 8.244, 23.697], [8.121, 8.56, 21.884], [4.623, 8.558, 21.878], [8.025, 2.271, 17.956], [6.166, 7.188, 19.303], [4.619, 1.844, 23.27], [2.84, 4.666, 20.012], [4.6, 5.931, 19.628], [8.22, 7.573, 17.961], [6.348, 3.429, 18.322], [6.374, 4.686, 20.03], [1.116, 1.844, 23.268], [8.854, 10.13, 13.992], [1.115, 3.311, 21.877], [1.117, 7.094, 23.264], [9.841, 7.238, 19.846], [1.113, 4.726, 18.042], [9.777, 3.514, 18.076], [6.375, 0.553, 23.641], [4.618, 3.305, 21.875], [2.868, 5.802, 23.629], [9.871, 9.681, 22.17], [8.114, 5.837, 21.686], [2.867, 4.424, 22.164], [8.116, 3.31, 21.879], [1.11, 5.835, 21.684], [2.991, 10.006, 19.981], [1.213, 10.056, 18.053], [2.819, 2.042, 19.745], [9.915, 8.742, 18.39], [3.007, 7.151, 19.66], [2.868, 8.242, 23.695], [6.033, 9.942, 19.745], [4.596, 0.968, 19.64], [9.824, 4.733, 19.936], [6.369, 5.802, 23.643], [8.152, 10.027, 18.346], [6.368, 8.243, 23.7], [6.555, 8.806, 18.079], [6.374, 9.677, 22.172], [8.126, 0.586, 21.688], [1.123, 0.913, 19.562], [8.123, 6.117, 19.482], [6.367, 4.428, 22.169], [4.798, 8.698, 14.062], [9.866, 2.995, 23.697], [2.868, 0.552, 23.637], [8.12, 7.091, 23.271], [2.867, 2.993, 23.695], [1.078, 7.536, 18.054], [9.903, 2.045, 19.686], [1.12, 8.561, 21.873], [9.865, 5.803, 23.639], [2.871, 9.677, 22.17], [4.732, 4.727, 13.299], [6.442, 7.738, 14.752], [6.214, 5.872, 15.304], [3.569, 9.275, 15.446], [6.853, 7.167, 12.951], [4.474, 8.792, 17.306], [2.952, 0.609, 15.743], [2.683, 3.645, 16.176], [1.039, 4.469, 15.31], [4.64, 7.635, 12.16], [8.028, 4.758, 18.024], [1.821, 8.581, 14.864], [9.865, 9.662, 16.384], [0.983, 0.674, 16.238], [8.737, 6.327, 13.574], [3.786, 2.407, 14.719], [5.738, 3.267, 15.257], [2.574, 0.483, 11.154], [4.615, 4.694, 18.065], [2.739, 8.678, 18.469]]}, "structure_after_r2SCAN": {"cell_angstrom": [10.5, 10.5, 29.0], "elements": "O O Si O O O O Si Si O O Si O O O Si O O Si Si Si O O Si O O O Si O O Si Si O O O O O Si Si O O O Si Si O O Si O O Si O O O O O O O O O Si O Si Si O O O O Si Si O O Si O Hf O Hf O Hf Hf O O Hf Hf O O O O Hf O O O O O O O Hf O Hf O Hf O Hf O O Hf O O Hf O O O Hf O Hf O O O O O Hf O O O Hf O O O O Hf Hf O Hf Hf Hf O O O Hf O O O O O Hf O Sc O Sc O O O O Sc Y O O O Sc Sc Y O O O Sc", "tags": "01110100010100111001001000001100110001001010111011101010000110101111011111221112112122221122211211111212211122222222111112111212122112122221122211111111111111111111", "positions_angstrom": [[2.293, 9.936, 7.276], [7.787, 0.608, 10.093], [3.115, 4.9, 12.746], [8.917, 5.252, 11.567], [10.026, 10.475, 7.481], [6.922, 9.642, 15.635], [7.614, 9.796, 6.172], [3.198, 8.731, 6.681], [0.568, 2.601, 8.749], [0.377, 1.329, 14.118], [9.346, 1.275, 5.384], [10.07, 0.507, 13.038], [1.461, 1.271, 8.756], [9.196, 4.045, 5.515], [4.267, 1.714, 12.79], [6.594, 6.619, 9.761], [0.162, 6.179, 14.105], [6.15, 9.936, 8.328], [1.002, 10.329, 8.175], [7.461, 4.468, 11.662], [3.392, 6.002, 7.557], [3.493, 7.612, 7.834], [8.165, 7.1, 9.876], [0.441, 7.893, 5.881], [5.853, 1.203, 6.366], [0.282, 7.858, 7.522], [1.754, 5.787, 7.624], [6.083, 5.442, 6.823], [6.43, 5.261, 10.716], [5.142, 0.381, 10.645], [0.398, 6.431, 8.333], [9.341, 2.633, 6.304], [3.231, 5.011, 11.105], [3.794, 2.628, 10.271], [2.081, 8.043, 5.609], [0.166, 2.857, 7.207], [4.703, 9.292, 6.199], [3.108, 4.001, 9.805], [6.062, 10.117, 6.711], [10.09, 9.16, 5.3], [9.791, 7.519, 12.094], [6.029, 2.026, 8.827], [5.957, 4.745, 14.396], [9.2, 10.286, 6.076], [0.922, 9.514, 9.617], [1.54, 3.734, 9.413], [1.616, 9.725, 11.074], [9.614, 5.577, 7.737], [9.654, 1.407, 11.791], [3.963, 1.348, 11.28], [9.669, 2.534, 9.553], [6.267, 6.156, 8.266], [2.806, 6.442, 13.161], [4.55, 5.86, 6.356], [0.531, 9.815, 12.346], [10.116, 6.56, 5.369], [7.469, 5.895, 6.05], [5.995, 3.833, 6.827], [8.076, 2.392, 7.284], [6.266, 0.563, 9.505], [2.117, 3.833, 13.351], [9.087, 5.544, 6.16], [8.674, 1.858, 10.626], [3.85, 4.76, 8.527], [4.372, 2.386, 17.507], [2.358, 8.363, 11.551], [5.559, 7.734, 10.162], [9.397, 6.655, 10.802], [6.465, 2.39, 7.309], [7.622, 2.956, 11.195], [0.256, 6.476, 9.921], [8.477, 9.563, 15.074], [8.501, 7.974, 14.693], [7.903, 1.348, 19.19], [4.389, 0.934, 21.287], [7.881, 2.196, 22.866], [9.754, 10.315, 19.674], [0.845, 6.385, 19.115], [2.618, 3.772, 17.869], [6.127, 3.347, 23.294], [9.759, 3.824, 15.721], [1.171, 7.693, 13.247], [9.628, 4.782, 21.763], [0.898, 2.386, 17.427], [4.389, 6.184, 21.281], [9.634, 0.906, 23.24], [0.878, 0.939, 21.282], [4.383, 7.444, 22.863], [7.226, 4.557, 13.298], [6.096, 2.397, 19.404], [9.637, 8.597, 23.293], [7.885, 8.912, 21.479], [4.386, 8.911, 21.474], [7.811, 2.56, 17.544], [5.942, 7.521, 18.94], [4.382, 2.196, 22.866], [2.592, 5.002, 19.62], [4.399, 6.248, 19.229], [7.983, 7.88, 17.577], [6.115, 3.728, 17.77], [6.159, 5.021, 19.605], [0.879, 2.197, 22.864], [8.72, 10.346, 13.665], [0.878, 3.663, 21.473], [0.881, 7.447, 22.859], [9.6, 7.544, 19.475], [0.881, 5.014, 17.604], [9.521, 3.8, 17.692], [6.138, 0.906, 23.237], [4.381, 3.658, 21.471], [2.631, 6.154, 23.225], [9.634, 10.034, 21.766], [7.877, 6.19, 21.282], [2.63, 4.777, 21.76], [7.879, 3.662, 21.475], [0.873, 6.187, 21.279], [2.772, 10.317, 19.574], [0.971, 10.332, 17.739], [2.604, 2.363, 19.418], [9.682, 9.037, 18.052], [2.789, 7.459, 19.232], [2.632, 8.594, 23.291], [5.843, 10.282, 19.398], [4.362, 1.286, 19.237], [9.595, 5.053, 19.522], [6.132, 6.154, 23.239], [7.934, 10.344, 17.96], [6.132, 8.596, 23.296], [6.339, 9.124, 17.736], [6.137, 10.029, 21.768], [7.889, 0.939, 21.284], [0.889, 1.23, 19.2], [7.874, 6.41, 19.078], [6.13, 4.781, 21.765], [4.696, 8.803, 13.723], [9.629, 3.348, 23.293], [2.632, 0.905, 23.233], [7.883, 7.444, 22.867], [2.63, 3.346, 23.291], [0.832, 7.83, 17.677], [9.664, 2.362, 19.286], [0.884, 8.914, 21.469], [9.628, 6.155, 23.235], [2.635, 10.03, 21.766], [4.631, 4.64, 13.392], [6.344, 7.945, 14.469], [6.131, 6.121, 15.174], [3.516, 9.543, 15.094], [6.788, 7.182, 12.766], [4.32, 9.089, 16.953], [2.809, 0.813, 15.536], [2.586, 3.908, 15.871], [0.88, 4.523, 15.033], [4.525, 7.616, 11.944], [7.807, 5.063, 17.596], [1.783, 8.716, 14.756], [9.682, 9.94, 16.056], [0.84, 0.899, 15.97], [8.66, 6.422, 13.536], [3.823, 2.574, 14.731], [5.797, 3.545, 15.461], [2.588, 0.482, 11.155], [4.37, 4.995, 17.687], [2.511, 8.974, 18.056]]}, "run_times": ["melt and quench of 2 cells with the learned potential PET-MAD, 64 runs (164 atoms): 3,015 to 5,520 s each on 4 vCPUs (AMD EPYC, Intel Xeon).", "r²SCAN relaxation, 128 runs (164 atoms): 101 to 997 s each on 16 vCPUs (AMD EPYC, Intel Xeon).", "HSE06 single point, 4 runs (164 atoms): 421 to 898 s each on 16 vCPUs (AMD EPYC, Intel Xeon)."]}